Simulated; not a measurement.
{"formula": "Ti6AuIn", "space_group": "Pm-3", "property": "plasma frequency and Fermi velocity", "method": {"name": "r²SCAN", "program": "The DFT code and BoltzTraP2 26.3.1", "known_error": "In our tests on 28 metals, its plasma frequencies missed the measured ones by 13% in the median and were mostly too high, most of all in the magnets Fe and FeSn, at 1.7 and 2.6 times the measured."}, "notes": ["BoltzTraP2 interpolated the bands from 2263 irreducible k-points. The sums over the Fermi surface are at 300 K, without spin–orbit coupling, averaged over magnetic domains. The plasma frequency is Drude's, unscreened. All electrons are taken to have one mean free path λ, which isn't calculated. Correlations that make electrons heavier are left out.", "These are the figures of the magnetic order that is given, and can change much with that order."], "caution": "The crystal's structure or ground state is in some doubt; see the notes after the results.", "values": {"plasma_frequency_eV": 1.99, "rms_fermi_velocity_1e5_m_per_s": 1.6, "resistivity_times_mean_free_path_1e-16_ohm_m2": 21.5}, "structure": {"cell": {"a": 5.16}, "sites": [["Ti", "6f", 0.2437, 0, 0.5], ["Au", "1a", 0, 0, 0], ["In", "1b", 0.5, 0.5, 0.5]], "relaxed_in": "r²SCAN", "starting_structure": "a calculated one from the Open Quantum Materials Database"}, "ground_state": {"method": "r²SCAN", "program": "dft", "energy_above_hull_meV_per_atom": 14, "magnetic_order": "antiferromagnetic"}, "notes_on_the_results": {"notes": ["On their own k-mesh, these sums have 1.02 states per eV and atom at the Fermi level.", "The remaining notes are on the crystal's structure and ground state.", "DFT often gives a metal weak moments that the real one lacks, so this one's may not be real.", "In its magnetic order, a distortion strains the crystal by up to 0.3%, which is averaged out in the structure that is given."]}, "run_times": {"this_property": ["r²SCAN single point with band energies, 13 runs (16 atoms, 432 k-points, spin-polarised): from 54 s (bands at 320 k-points) to 3.2 min (bands at 325 k-points) on 16 vCPUs (AMD EPYC), summing to 22 min.", "BoltzTraP2, band interpolation and Boltzmann transport, 5 runs (16 atoms, 30 bands): from 4 s (63 irreducible k-points) to 36 s (2,263 irreducible k-points) on 4 vCPUs (AMD EPYC), summing to 63 s.", "Together these used 6.1 vCPU-hours."]}}